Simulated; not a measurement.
{"material": "amorphous Si₀.₉B₀.₁O₁.₁₉N₀.₅₁ on 4H-SiC", "family": "amorphous insulators on GaN and silicon carbide", "design": {"channel": "4H-SiC", "host": "Si", "guest": "B", "share": 0.1, "nitrogen": 0.3}, "what": "one periodic stack of amorphous Si₀.₉B₀.₁O₁.₁₉N₀.₅₁ and 4H-SiC(0001), with two interfaces", "formula": "B4C120H24N24O56Si157", "method": "Quenched from the melt with the learned potential PET-MAD, and partly relaxed in r²SCAN with the channel's inner planes held. The barriers use this stack's line-up, HSE06 edges for the channel, and dielectric-dependent PBE0 edges for the vibrating glass. The channel is two mirrored halves, whose backs are capped with hydrogen and face each other across a gap.", "check_against_measurements": {"summary": "Barriers for holes were compared with 18 photoemission values from three groups, mostly of simple oxides on GaN. A change of insulator within one group's values was 0.63 eV off, against 1.03 eV for predicting no change, but among the metal oxides alone it was hardly better than predicting no change. Barriers for electrons failed the same check (1.6 eV off, no better than no change), and oxynitrides, the interface's own dipole and the other properties are unchecked.", "properties": {"barrier for holes": {"bar": "missed, with an error in a change of 0.63 eV, where 0.5 was allowed and predicting no change gives 1.03", "least_change_taken_as_resolved": "0.65 eV"}}, "failed": {"barrier for electrons": "an error in a change of 1.63 eV, against a bar of 0.50 and 1.60 for predicting no change"}}, "known_limit": "Against 12 measured cases on GaN and SiC, ten of this method's conduction edges were within about 0.8 eV, as often high as low. MgO's was about 3 eV too low, and that of an oxide of Al and Ti 1.5 eV too high. So a change in the barrier for electrons between insulators was no better than predicting none.", "caveats": ["By our own rule, a cell is partly crystallised if its cations' strongest Bragg peak is over half a perfect crystal's. Glassy ones have 0.15 to 0.4 of it, and some lie between.", "The hybrid's gaps of these glasses can miss those of real films by about 2 eV either way. Silica's is 9.9 eV against a measured 8.9 (Afanas'ev and Stesmans, 2000), and MgO's barriers on GaN are 2.3 eV for holes and 0.1 for electrons, against a measured 1.2 and 2.8 (Supardan and colleagues, 2019)."], "against_photoemission": "This very pair wasn't compared. In the check's SiO₂ on 4H-SiC, the insulator's conduction edge over the channel's valence edge is 0.13 eV above one group's measured value, and the barrier for holes is 0.88 eV above one group's measured value. Nitrogen moves the valence edge, and this design may miss by another amount.", "quench_ps": 13.8, "partly_crystallised": false, "strongest_bragg_peak_of_the_cations": 0.223, "barriers_ev": {"electrons": 2.714, "holes": 1.364}, "r2scan_gap_at_one_k_point_ev": 1.539, "largest_force_left_ev_angstrom": 0.111, "structure_from_learned_potential": {"lattice_angstrom": [[9.228, 5.328, 0.0], [-9.228, 5.328, 0.0], [0.0, 0.0, 45.215]], "sites_fractional": [["Si", 0.9962, 0.501, 0.6065], ["Si", 0.1684, 0.8402, 0.6067], ["Si", 0.0001, 0.0043, 0.6026], ["Si", 0.1595, 0.3351, 0.6026], ["Si", 0.3322, 0.6651, 0.6067], ["Si", 0.3277, 0.1756, 0.6048], ["Si", 0.4996, 0.5065, 0.604], ["Si", 0.6617, 0.838, 0.6068], ["Si", 0.4859, 0.991, 0.6064], ["Si", 0.6531, 0.3274, 0.607], ["Si", 0.8367, 0.6787, 0.6079], ["Si", 0.8245, 0.1622, 0.6076], ["C", 0.1661, 0.6697, 0.5938], ["C", 0.3303, 0.0063, 0.5921], ["C", 0.1624, 0.1695, 0.5898], ["C", 0.3294, 0.5006, 0.5911], ["C", 0.4951, 0.8319, 0.5914], ["C", 0.4966, 0.3378, 0.5914], ["C", 0.6696, 0.6745, 0.5926], ["C", 0.8303, 0.0009, 0.5927], ["C", 0.6589, 0.1624, 0.5937], ["C", 0.8266, 0.502, 0.5954], ["C", 0.0014, 0.8367, 0.5917], ["C", 0.9898, 0.332, 0.5921], ["Si", 0.1671, 0.6675, 0.551], ["Si", 0.333, 0.001, 0.5503], ["Si", 0.1664, 0.1669, 0.549], ["Si", 0.3329, 0.5005, 0.5498], ["Si", 0.4991, 0.8329, 0.5502], ["Si", 0.4997, 0.334, 0.5499], ["Si", 0.668, 0.6686, 0.5506], ["Si", 0.8323, 1.0, 0.5503], ["Si", 0.6653, 0.1657, 0.551], ["Si", 0.8316, 0.5004, 0.5515], ["Si", 0.0004, 0.8335, 0.55], ["Si", 0.9973, 0.3327, 0.5503], ["C", 0.1667, 0.5, 0.5366], ["C", 0.3333, 0.8333, 0.5366], ["C", 0.1667, 1.0, 0.5366], ["C", 0.3333, 0.3333, 0.5366], ["C", 0.5, 0.6667, 0.5366], ["C", 0.5, 0.1667, 0.5366], ["C", 0.6667, 0.5, 0.5366], ["C", 0.8333, 0.8333, 0.5366], ["C", 0.6667, 1.0, 0.5366], ["C", 0.8333, 0.3333, 0.5366], ["C", 0.0, 0.6667, 0.5366], ["C", 0.0, 0.1667, 0.5366], ["Si", 0.1667, 0.5, 0.4947], ["Si", 0.3333, 0.8333, 0.4947], ["Si", 0.1667, 1.0, 0.4947], ["Si", 0.3333, 0.3333, 0.4947], ["Si", 0.5, 0.6667, 0.4947], ["Si", 0.5, 0.1667, 0.4947], ["Si", 0.6667, 0.5, 0.4947], ["Si", 0.8333, 0.8333, 0.4947], ["Si", 0.6667, 1.0, 0.4947], ["Si", 0.8333, 0.3333, 0.4947], ["Si", 0.0, 0.6667, 0.4947], ["Si", 0.0, 0.1667, 0.4947], ["C", 0.1667, 0.6667, 0.4808], ["C", 0.3333, 0.0, 0.4808], ["C", 0.1667, 0.1667, 0.4808], ["C", 0.3333, 0.5, 0.4808], ["C", 0.5, 0.8333, 0.4808], ["C", 0.5, 0.3333, 0.4808], ["C", 0.6667, 0.6667, 0.4808], ["C", 0.8333, 0.0, 0.4808], ["C", 0.6667, 0.1667, 0.4808], ["C", 0.8333, 0.5, 0.4808], ["C", 0.0, 0.8333, 0.4808], ["C", 0.0, 0.3333, 0.4808], ["Si", 0.1667, 0.6667, 0.439], ["Si", 0.3333, 0.0, 0.439], ["Si", 0.1667, 0.1667, 0.439], ["Si", 0.3333, 0.5, 0.439], ["Si", 0.5, 0.8333, 0.439], ["Si", 0.5, 0.3333, 0.439], ["Si", 0.6667, 0.6667, 0.439], ["Si", 0.8333, 0.0, 0.439], ["Si", 0.6667, 0.1667, 0.439], ["Si", 0.8333, 0.5, 0.439], ["Si", 0.0, 0.8333, 0.439], ["Si", 0.0, 0.3333, 0.439], ["C", 1.0, 0.5, 0.4252], ["C", 0.1667, 0.8333, 0.4252], ["C", 0.0, 0.0, 0.4252], ["C", 0.1667, 0.3333, 0.4252], ["C", 0.3333, 0.6667, 0.4252], ["C", 0.3333, 0.1667, 0.4252], ["C", 0.5, 0.5, 0.4252], ["C", 0.6667, 0.8333, 0.4252], ["C", 0.5, 1.0, 0.4252], ["C", 0.6667, 0.3333, 0.4252], ["C", 0.8333, 0.6667, 0.4252], ["C", 0.8333, 0.1667, 0.4252], ["Si", 1.0, 0.5, 0.3833], ["Si", 0.1667, 0.8333, 0.3833], ["Si", 0.0, 0.0, 0.3833], ["Si", 0.1667, 0.3333, 0.3833], ["Si", 0.3333, 0.6667, 0.3833], ["Si", 0.3333, 0.1667, 0.3833], ["Si", 0.5, 0.5, 0.3833], ["Si", 0.6667, 0.8333, 0.3833], ["Si", 0.5, 1.0, 0.3833], ["Si", 0.6667, 0.3333, 0.3833], ["Si", 0.8333, 0.6667, 0.3833], ["Si", 0.8333, 0.1667, 0.3833], ["C", 0.1667, 0.6667, 0.3694], ["C", 0.3333, 0.0, 0.3694], ["C", 0.1667, 0.1667, 0.3694], ["C", 0.3333, 0.5, 0.3694], ["C", 0.5, 0.8333, 0.3694], ["C", 0.5, 0.3333, 0.3694], ["C", 0.6667, 0.6667, 0.3694], ["C", 0.8333, 0.0, 0.3694], ["C", 0.6667, 0.1667, 0.3694], ["C", 0.8333, 0.5, 0.3694], ["C", 0.0, 0.8333, 0.3694], ["C", 0.0, 0.3333, 0.3694], ["H", 0.1667, 0.6667, 0.3457], ["H", 0.3333, 0.0, 0.3457], ["H", 0.1667, 0.1667, 0.3457], ["H", 0.3333, 0.5, 0.3457], ["H", 0.5, 0.8333, 0.3457], ["H", 0.5, 0.3333, 0.3457], ["H", 0.6667, 0.6667, 0.3457], ["H", 0.8333, 0.0, 0.3457], ["H", 0.6667, 0.1667, 0.3457], ["H", 0.8333, 0.5, 0.3457], ["H", 0.0, 0.8333, 0.3457], ["H", 0.0, 0.3333, 0.3457], ["Si", 0.9997, 0.4991, 0.9992], ["Si", 0.1712, 0.8385, 0.9988], ["Si", 0.998, 0.0028, 0.9985], ["Si", 0.1674, 0.3335, 0.0024], ["Si", 0.3342, 0.6599, 0.9991], ["Si", 0.3381, 0.1642, 0.9978], ["Si", 0.5001, 0.494, 0.0009], ["Si", 0.6624, 0.831, 0.9998], ["Si", 0.5023, 0.9984, 0.9981], ["Si", 0.6695, 0.3377, 0.0001], ["Si", 0.8412, 0.6722, 0.9983], ["Si", 0.8406, 0.17, 0.0009], ["C", 0.1694, 0.6681, 0.0119], ["C", 0.338, 0.0004, 0.0131], ["C", 0.1687, 0.1645, 0.0126], ["C", 0.3362, 0.4992, 0.0154], ["C", 0.4978, 0.8312, 0.0134], ["C", 0.5003, 0.3294, 0.0146], ["C", 0.6696, 0.6662, 0.012], ["C", 0.8318, 0.9982, 0.0137], ["C", 0.6695, 0.1675, 0.0121], ["C", 0.8355, 0.5039, 0.0135], ["C", 0.0037, 0.8378, 0.0131], ["C", 0.0021, 0.3356, 0.0152], ["Si", 0.1675, 0.6673, 0.0548], ["Si", 0.3344, 0.0002, 0.0552], ["Si", 0.1673, 0.1656, 0.0552], ["Si", 0.334, 0.5002, 0.0563], ["Si", 0.4991, 0.8329, 0.0554], ["Si", 0.4994, 0.3322, 0.0558], ["Si", 0.6676, 0.6666, 0.055], ["Si", 0.8332, 0.9994, 0.0556], ["Si", 0.6667, 0.1666, 0.0551], ["Si", 0.8336, 0.5011, 0.0554], ["Si", 0.0008, 0.8343, 0.0552], ["Si", 0.0002, 0.334, 0.0562], ["C", 0.1667, 0.5, 0.0695], ["C", 0.3333, 0.8333, 0.0695], ["C", 0.1667, 1.0, 0.0695], ["C", 0.3333, 0.3333, 0.0695], ["C", 0.5, 0.6667, 0.0695], ["C", 0.5, 0.1667, 0.0695], ["C", 0.6667, 0.5, 0.0695], ["C", 0.8333, 0.8333, 0.0695], ["C", 0.6667, 1.0, 0.0695], ["C", 0.8333, 0.3333, 0.0695], ["C", 0.0, 0.6667, 0.0695], ["C", 0.0, 0.1667, 0.0695], ["Si", 0.1667, 0.5, 0.1114], ["Si", 0.3333, 0.8333, 0.1114], ["Si", 0.1667, 1.0, 0.1114], ["Si", 0.3333, 0.3333, 0.1114], ["Si", 0.5, 0.6667, 0.1114], ["Si", 0.5, 0.1667, 0.1114], ["Si", 0.6667, 0.5, 0.1114], ["Si", 0.8333, 0.8333, 0.1114], ["Si", 0.6667, 1.0, 0.1114], ["Si", 0.8333, 0.3333, 0.1114], ["Si", 0.0, 0.6667, 0.1114], ["Si", 0.0, 0.1667, 0.1114], ["C", 0.1667, 0.6667, 0.1253], ["C", 0.3333, 0.0, 0.1253], ["C", 0.1667, 0.1667, 0.1253], ["C", 0.3333, 0.5, 0.1253], ["C", 0.5, 0.8333, 0.1253], ["C", 0.5, 0.3333, 0.1253], ["C", 0.6667, 0.6667, 0.1253], ["C", 0.8333, 0.0, 0.1253], ["C", 0.6667, 0.1667, 0.1253], ["C", 0.8333, 0.5, 0.1253], ["C", 0.0, 0.8333, 0.1253], ["C", 0.0, 0.3333, 0.1253], ["Si", 0.1667, 0.6667, 0.1671], ["Si", 0.3333, 0.0, 0.1671], ["Si", 0.1667, 0.1667, 0.1671], ["Si", 0.3333, 0.5, 0.1671], ["Si", 0.5, 0.8333, 0.1671], ["Si", 0.5, 0.3333, 0.1671], ["Si", 0.6667, 0.6667, 0.1671], ["Si", 0.8333, 0.0, 0.1671], ["Si", 0.6667, 0.1667, 0.1671], ["Si", 0.8333, 0.5, 0.1671], ["Si", 0.0, 0.8333, 0.1671], ["Si", 0.0, 0.3333, 0.1671], ["C", 1.0, 0.5, 0.1809], ["C", 0.1667, 0.8333, 0.1809], ["C", 0.0, 0.0, 0.1809], ["C", 0.1667, 0.3333, 0.1809], ["C", 0.3333, 0.6667, 0.1809], ["C", 0.3333, 0.1667, 0.1809], ["C", 0.5, 0.5, 0.1809], ["C", 0.6667, 0.8333, 0.1809], ["C", 0.5, 1.0, 0.1809], ["C", 0.6667, 0.3333, 0.1809], ["C", 0.8333, 0.6667, 0.1809], ["C", 0.8333, 0.1667, 0.1809], ["Si", 1.0, 0.5, 0.2227], ["Si", 0.1667, 0.8333, 0.2227], ["Si", 0.0, 0.0, 0.2227], ["Si", 0.1667, 0.3333, 0.2227], ["Si", 0.3333, 0.6667, 0.2227], ["Si", 0.3333, 0.1667, 0.2227], ["Si", 0.5, 0.5, 0.2227], ["Si", 0.6667, 0.8333, 0.2227], ["Si", 0.5, 1.0, 0.2227], ["Si", 0.6667, 0.3333, 0.2227], ["Si", 0.8333, 0.6667, 0.2227], ["Si", 0.8333, 0.1667, 0.2227], ["C", 0.1667, 0.6667, 0.2367], ["C", 0.3333, 0.0, 0.2367], ["C", 0.1667, 0.1667, 0.2367], ["C", 0.3333, 0.5, 0.2367], ["C", 0.5, 0.8333, 0.2367], ["C", 0.5, 0.3333, 0.2367], ["C", 0.6667, 0.6667, 0.2367], ["C", 0.8333, 0.0, 0.2367], ["C", 0.6667, 0.1667, 0.2367], ["C", 0.8333, 0.5, 0.2367], ["C", 0.0, 0.8333, 0.2367], ["C", 0.0, 0.3333, 0.2367], ["H", 0.1667, 0.6667, 0.2604], ["H", 0.3333, 0.0, 0.2604], ["H", 0.1667, 0.1667, 0.2604], ["H", 0.3333, 0.5, 0.2604], ["H", 0.5, 0.8333, 0.2604], ["H", 0.5, 0.3333, 0.2604], ["H", 0.6667, 0.6667, 0.2604], ["H", 0.8333, 0.0, 0.2604], ["H", 0.6667, 0.1667, 0.2604], ["H", 0.8333, 0.5, 0.2604], ["H", 0.0, 0.8333, 0.2604], ["H", 0.0, 0.3333, 0.2604], ["N", 0.1681, 0.8612, 0.6453], ["Si", 0.564, 0.5238, 0.7058], ["O", 0.2045, 0.1485, 0.8926], ["N", 0.7338, 0.2071, 0.7776], ["O", 0.8663, 0.1743, 0.9654], ["O", 0.0683, 0.1661, 0.8375], ["Si", 0.1584, 0.1943, 0.6559], ["O", 0.0478, 0.5332, 0.8545], ["N", 0.8588, 0.5255, 0.9081], ["N", 0.9835, 0.9975, 0.9588], ["Si", 0.6933, 0.1425, 0.8604], ["N", 0.5397, 0.3411, 0.9111], ["Si", 0.0567, 0.8485, 0.8184], ["O", 0.1726, 0.9004, 0.7447], ["O", 0.263, 0.728, 0.7546], ["Si", 0.7248, 0.3122, 0.8058], ["Si", 0.503, 0.6676, 0.6567], ["O", 0.8027, 0.13, 0.6439], ["Si", 0.3266, 0.4713, 0.9519], ["Si", 0.0424, 0.5562, 0.8193], ["Si", 0.1756, 0.5483, 0.8762], ["O", 0.3545, 0.2254, 0.8282], ["O", 0.6169, 0.7599, 0.8336], ["O", 0.3531, 0.6555, 0.6429], ["O", 0.1282, 0.5573, 0.91], ["O", 0.0064, 0.499, 0.6417], ["O", 0.5116, 0.5362, 0.6394], ["N", 0.2011, 0.4067, 0.7351], ["O", 0.061, 0.9265, 0.6915], ["Si", 0.4328, 0.2675, 0.7952], ["O", 0.8607, 0.9544, 0.8559], ["N", 0.1749, 0.871, 0.9602], ["N", 0.3147, 0.2014, 0.6426], ["N", 0.3229, 0.9618, 0.9035], ["O", 0.1759, 0.344, 0.9665], ["O", 0.3442, 0.3415, 0.7816], ["Si", 0.5946, 0.9168, 0.9402], ["Si", 0.1802, 0.1067, 0.8293], ["Si", 0.4661, 0.2484, 0.6641], ["O", 0.7877, 0.9636, 0.6938], ["N", 0.3665, 0.1612, 0.9587], ["O", 0.2795, 0.8186, 0.6971], ["Si", 0.3069, 0.347, 0.7465], ["N", 0.4925, 0.9831, 0.9586], ["Si", 0.8732, 0.686, 0.8957], ["O", 0.0198, 0.2067, 0.9153], ["O", 0.7101, 0.9931, 0.7521], ["O", 0.0259, 0.0186, 0.6408], ["Si", 0.6963, 0.365, 0.904], ["Si", 0.5567, 0.8708, 0.8263], ["O", 0.4868, 0.832, 0.913], ["Si", 0.2524, 0.7105, 0.7906], ["Si", 0.2235, 0.0407, 0.7655], ["Si", 0.7062, 0.9955, 0.6674], ["O", 0.3391, 0.6256, 0.9629], ["N", 0.1428, 0.9535, 0.8508], ["Si", 0.0133, 0.8578, 0.9477], ["N", 0.5472, 0.9649, 0.8585], ["B", 0.975, 0.4634, 0.6709], ["O", 0.9523, 0.0007, 0.7356], ["N", 0.018, 0.8426, 0.9091], ["Si", 0.6646, 0.2841, 0.7542], ["Si", 0.3446, 0.9962, 0.9437], ["O", 0.657, 0.3524, 0.9641], ["Si", 0.1749, 0.9789, 0.8881], ["Si", 0.0957, 0.0654, 0.7147], ["Si", 0.7738, 0.7843, 0.8456], ["Si", 0.4129, 0.8721, 0.8861], ["Si", 0.8529, 0.5434, 0.7131], ["N", 0.6115, 0.3513, 0.7856], ["O", 0.3861, 0.1097, 0.779], ["N", 0.1155, 0.7341, 0.8075], ["O", 0.0202, 0.6587, 0.7201], ["O", 0.5181, 0.6365, 0.6909], ["O", 0.605, 0.2908, 0.6419], ["O", 0.6788, 0.9916, 0.8045], ["N", 0.4161, 0.0945, 0.6837], ["O", 0.0638, 0.4323, 0.6862], ["O", 0.8734, 0.7319, 0.644], ["B", 0.9279, 0.096, 0.8481], ["O", 0.8789, 0.4553, 0.8097], ["O", 0.5131, 0.3842, 0.6847], ["O", 0.7921, 0.428, 0.7393], ["O", 0.3081, 0.4171, 0.9182], ["O", 0.8753, 0.7063, 0.9616], ["O", 0.7406, 0.6047, 0.7087], ["O", 0.4093, 0.7973, 0.8065], ["O", 0.1666, 0.5393, 0.8012], ["O", 0.1424, 0.3162, 0.6383], ["O", 0.64, 0.8302, 0.9638], ["O", 0.6135, 0.0458, 0.6884], ["Si", 0.3229, 0.9246, 0.6678], ["O", 0.9067, 0.2167, 0.7208], ["Si", 0.8319, 0.0439, 0.7265], ["Si", 0.186, 0.7724, 0.7287], ["N", 0.2362, 0.1589, 0.7382], ["O", 0.3098, 0.713, 0.8701], ["O", 0.7531, 0.009, 0.9233], ["O", 0.5726, 0.1782, 0.727], ["N", 0.1101, 0.1959, 0.6903], ["Si", 0.077, 0.3256, 0.7102], ["B", 0.5385, 0.106, 0.7009], ["B", 0.7075, 0.0624, 0.7779], ["O", 0.8796, 0.7703, 0.8203], ["O", 0.8541, 0.1705, 0.8517], ["O", 0.1812, 0.3984, 0.8732], ["O", 0.4784, 0.4552, 0.7357], ["N", 0.4761, 0.4641, 0.9631], ["N", 0.9871, 0.4901, 0.9629], ["Si", 0.5073, 0.3318, 0.9473], ["O", 0.6568, 0.2353, 0.8368], ["N", 0.7551, 0.6678, 0.8721], ["Si", 0.1787, 0.287, 0.8994], ["O", 0.4418, 0.945, 0.6413], ["Si", 0.0211, 0.8682, 0.6582], ["Si", 0.9928, 0.527, 0.9296], ["Si", 0.9111, 0.0948, 0.9403], ["N", 0.6405, 0.8388, 0.6453], ["N", 0.1205, 0.0034, 0.7969], ["O", 0.7175, 0.2368, 0.891], ["O", 0.8588, 0.47, 0.6819]]}, "structure_after_r2scan": {"lattice_angstrom": [[9.228, 5.328, 0.0], [-9.228, 5.328, 0.0], [0.0, 0.0, 45.215]], "sites_fractional": [["Si", 0.9974, 0.4994, 0.6074], ["Si", 0.1692, 0.8384, 0.607], ["Si", 0.0008, 0.0031, 0.603], ["Si", 0.1606, 0.3338, 0.6033], ["Si", 0.3341, 0.664, 0.6072], ["Si", 0.3289, 0.1741, 0.6052], ["Si", 0.5008, 0.5049, 0.6043], ["Si", 0.6624, 0.8366, 0.607], ["Si", 0.4869, 0.99, 0.6066], ["Si", 0.6542, 0.3263, 0.6073], ["Si", 0.8372, 0.6768, 0.6081], ["Si", 0.8254, 0.161, 0.608], ["C", 0.1668, 0.6679, 0.5942], ["C", 0.331, 0.005, 0.5922], ["C", 0.1631, 0.1683, 0.5901], ["C", 0.3303, 0.4992, 0.5914], ["C", 0.4963, 0.8313, 0.5916], ["C", 0.4977, 0.3366, 0.5915], ["C", 0.6701, 0.6731, 0.5926], ["C", 0.8314, 0.9999, 0.5928], ["C", 0.6601, 0.1617, 0.5939], ["C", 0.828, 0.5006, 0.5957], ["C", 0.0021, 0.8358, 0.5919], ["C", 0.9912, 0.3312, 0.5925], ["Si", 0.1674, 0.6672, 0.5513], ["Si", 0.333, 0.0009, 0.5505], ["Si", 0.1665, 0.1668, 0.5492], ["Si", 0.3328, 0.5002, 0.55], ["Si", 0.4992, 0.8327, 0.5504], ["Si", 0.4997, 0.3338, 0.5501], ["Si", 0.6681, 0.6684, 0.5507], ["Si", 0.8324, 0.9998, 0.5505], ["Si", 0.6654, 0.1654, 0.5512], ["Si", 0.8317, 0.5001, 0.5517], ["Si", 0.0005, 0.8334, 0.5502], ["Si", 0.9974, 0.3325, 0.5506], ["C", 0.1667, 0.5, 0.5366], ["C", 0.3333, 0.8333, 0.5366], ["C", 0.1667, 1.0, 0.5366], ["C", 0.3333, 0.3333, 0.5366], ["C", 0.5, 0.6667, 0.5366], ["C", 0.5, 0.1667, 0.5366], ["C", 0.6667, 0.5, 0.5366], ["C", 0.8333, 0.8333, 0.5366], ["C", 0.6667, 1.0, 0.5366], ["C", 0.8333, 0.3333, 0.5366], ["C", 0.0, 0.6667, 0.5366], ["C", 0.0, 0.1667, 0.5366], ["Si", 0.1667, 0.5, 0.4947], ["Si", 0.3333, 0.8333, 0.4947], ["Si", 0.1667, 1.0, 0.4947], ["Si", 0.3333, 0.3333, 0.4947], ["Si", 0.5, 0.6667, 0.4947], ["Si", 0.5, 0.1667, 0.4947], ["Si", 0.6667, 0.5, 0.4947], ["Si", 0.8333, 0.8333, 0.4947], ["Si", 0.6667, 1.0, 0.4947], ["Si", 0.8333, 0.3333, 0.4947], ["Si", 0.0, 0.6667, 0.4947], ["Si", 0.0, 0.1667, 0.4947], ["C", 0.1667, 0.6667, 0.4808], ["C", 0.3333, 0.0, 0.4808], ["C", 0.1667, 0.1667, 0.4808], ["C", 0.3333, 0.5, 0.4808], ["C", 0.5, 0.8333, 0.4808], ["C", 0.5, 0.3333, 0.4808], ["C", 0.6667, 0.6667, 0.4808], ["C", 0.8333, 0.0, 0.4808], ["C", 0.6667, 0.1667, 0.4808], ["C", 0.8333, 0.5, 0.4808], ["C", 0.0, 0.8333, 0.4808], ["C", 0.0, 0.3333, 0.4808], ["Si", 0.1667, 0.6667, 0.439], ["Si", 0.3333, 0.0, 0.439], ["Si", 0.1667, 0.1667, 0.439], ["Si", 0.3333, 0.5, 0.439], ["Si", 0.5, 0.8333, 0.439], ["Si", 0.5, 0.3333, 0.439], ["Si", 0.6667, 0.6667, 0.439], ["Si", 0.8333, 0.0, 0.439], ["Si", 0.6667, 0.1667, 0.439], ["Si", 0.8333, 0.5, 0.439], ["Si", 0.0, 0.8333, 0.439], ["Si", 0.0, 0.3333, 0.439], ["C", 1.0, 0.5, 0.4252], ["C", 0.1667, 0.8333, 0.4252], ["C", 0.0, 0.0, 0.4252], ["C", 0.1667, 0.3333, 0.4252], ["C", 0.3333, 0.6667, 0.4252], ["C", 0.3333, 0.1667, 0.4252], ["C", 0.5, 0.5, 0.4252], ["C", 0.6667, 0.8333, 0.4252], ["C", 0.5, 1.0, 0.4252], ["C", 0.6667, 0.3333, 0.4252], ["C", 0.8333, 0.6667, 0.4252], ["C", 0.8333, 0.1667, 0.4252], ["Si", 1.0, 0.5, 0.3833], ["Si", 0.1667, 0.8333, 0.3833], ["Si", 0.0, 0.0, 0.3833], ["Si", 0.1667, 0.3333, 0.3833], ["Si", 0.3333, 0.6667, 0.3833], ["Si", 0.3333, 0.1667, 0.3833], ["Si", 0.5, 0.5, 0.3833], ["Si", 0.6667, 0.8333, 0.3833], ["Si", 0.5, 1.0, 0.3833], ["Si", 0.6667, 0.3333, 0.3833], ["Si", 0.8333, 0.6667, 0.3833], ["Si", 0.8333, 0.1667, 0.3833], ["C", 0.1667, 0.6667, 0.3694], ["C", 0.3333, 0.0, 0.3694], ["C", 0.1667, 0.1667, 0.3694], ["C", 0.3333, 0.5, 0.3694], ["C", 0.5, 0.8333, 0.3694], ["C", 0.5, 0.3333, 0.3694], ["C", 0.6667, 0.6667, 0.3694], ["C", 0.8333, 0.0, 0.3694], ["C", 0.6667, 0.1667, 0.3694], ["C", 0.8333, 0.5, 0.3694], ["C", 0.0, 0.8333, 0.3694], ["C", 0.0, 0.3333, 0.3694], ["H", 0.1667, 0.6667, 0.3457], ["H", 0.3333, 0.0, 0.3457], ["H", 0.1667, 0.1667, 0.3457], ["H", 0.3333, 0.5, 0.3457], ["H", 0.5, 0.8333, 0.3457], ["H", 0.5, 0.3333, 0.3457], ["H", 0.6667, 0.6667, 0.3457], ["H", 0.8333, 0.0, 0.3457], ["H", 0.6667, 0.1667, 0.3457], ["H", 0.8333, 0.5, 0.3457], ["H", 0.0, 0.8333, 0.3457], ["H", 0.0, 0.3333, 0.3457], ["Si", 0.0001, 0.4971, 0.9995], ["Si", 0.1716, 0.8366, 0.9992], ["Si", 0.9981, 0.0005, 0.9988], ["Si", 0.1677, 0.3318, 0.0026], ["Si", 0.3347, 0.6576, 0.9993], ["Si", 0.3386, 0.1622, 0.9982], ["Si", 0.501, 0.4924, 0.0011], ["Si", 0.663, 0.8295, 0.0003], ["Si", 0.5028, 0.9963, 0.9985], ["Si", 0.6699, 0.3359, 0.0005], ["Si", 0.8416, 0.6704, 0.9987], ["Si", 0.8412, 0.1682, 0.001], ["C", 0.17, 0.6665, 0.0121], ["C", 0.3384, 0.9986, 0.0135], ["C", 0.1689, 0.1629, 0.0128], ["C", 0.3366, 0.4973, 0.0156], ["C", 0.4981, 0.8292, 0.0137], ["C", 0.5009, 0.328, 0.0149], ["C", 0.67, 0.665, 0.0123], ["C", 0.8321, 0.9967, 0.014], ["C", 0.6704, 0.1662, 0.0122], ["C", 0.836, 0.5022, 0.0137], ["C", 0.0041, 0.8361, 0.0135], ["C", 0.0024, 0.3336, 0.0154], ["Si", 0.1676, 0.6669, 0.0548], ["Si", 0.3345, 0.9999, 0.0553], ["Si", 0.1673, 0.1653, 0.0552], ["Si", 0.334, 0.4999, 0.0564], ["Si", 0.4989, 0.8325, 0.0554], ["Si", 0.4995, 0.3319, 0.0559], ["Si", 0.6676, 0.6663, 0.0551], ["Si", 0.8332, 0.9992, 0.0556], ["Si", 0.6669, 0.1664, 0.055], ["Si", 0.8336, 0.5009, 0.0554], ["Si", 0.0007, 0.8341, 0.0553], ["Si", 0.0002, 0.3337, 0.0562], ["C", 0.1667, 0.5, 0.0695], ["C", 0.3333, 0.8333, 0.0695], ["C", 0.1667, 1.0, 0.0695], ["C", 0.3333, 0.3333, 0.0695], ["C", 0.5, 0.6667, 0.0695], ["C", 0.5, 0.1667, 0.0695], ["C", 0.6667, 0.5, 0.0695], ["C", 0.8333, 0.8333, 0.0695], ["C", 0.6667, 1.0, 0.0695], ["C", 0.8333, 0.3333, 0.0695], ["C", 0.0, 0.6667, 0.0695], ["C", 0.0, 0.1667, 0.0695], ["Si", 0.1667, 0.5, 0.1114], ["Si", 0.3333, 0.8333, 0.1114], ["Si", 0.1667, 1.0, 0.1114], ["Si", 0.3333, 0.3333, 0.1114], ["Si", 0.5, 0.6667, 0.1114], ["Si", 0.5, 0.1667, 0.1114], ["Si", 0.6667, 0.5, 0.1114], ["Si", 0.8333, 0.8333, 0.1114], ["Si", 0.6667, 1.0, 0.1114], ["Si", 0.8333, 0.3333, 0.1114], ["Si", 0.0, 0.6667, 0.1114], ["Si", 0.0, 0.1667, 0.1114], ["C", 0.1667, 0.6667, 0.1253], ["C", 0.3333, 0.0, 0.1253], ["C", 0.1667, 0.1667, 0.1253], ["C", 0.3333, 0.5, 0.1253], ["C", 0.5, 0.8333, 0.1253], ["C", 0.5, 0.3333, 0.1253], ["C", 0.6667, 0.6667, 0.1253], ["C", 0.8333, 0.0, 0.1253], ["C", 0.6667, 0.1667, 0.1253], ["C", 0.8333, 0.5, 0.1253], ["C", 0.0, 0.8333, 0.1253], ["C", 0.0, 0.3333, 0.1253], ["Si", 0.1667, 0.6667, 0.1671], ["Si", 0.3333, 0.0, 0.1671], ["Si", 0.1667, 0.1667, 0.1671], ["Si", 0.3333, 0.5, 0.1671], ["Si", 0.5, 0.8333, 0.1671], ["Si", 0.5, 0.3333, 0.1671], ["Si", 0.6667, 0.6667, 0.1671], ["Si", 0.8333, 0.0, 0.1671], ["Si", 0.6667, 0.1667, 0.1671], ["Si", 0.8333, 0.5, 0.1671], ["Si", 0.0, 0.8333, 0.1671], ["Si", 0.0, 0.3333, 0.1671], ["C", 1.0, 0.5, 0.1809], ["C", 0.1667, 0.8333, 0.1809], ["C", 0.0, 0.0, 0.1809], ["C", 0.1667, 0.3333, 0.1809], ["C", 0.3333, 0.6667, 0.1809], ["C", 0.3333, 0.1667, 0.1809], ["C", 0.5, 0.5, 0.1809], ["C", 0.6667, 0.8333, 0.1809], ["C", 0.5, 1.0, 0.1809], ["C", 0.6667, 0.3333, 0.1809], ["C", 0.8333, 0.6667, 0.1809], ["C", 0.8333, 0.1667, 0.1809], ["Si", 1.0, 0.5, 0.2227], ["Si", 0.1667, 0.8333, 0.2227], ["Si", 0.0, 0.0, 0.2227], ["Si", 0.1667, 0.3333, 0.2227], ["Si", 0.3333, 0.6667, 0.2227], ["Si", 0.3333, 0.1667, 0.2227], ["Si", 0.5, 0.5, 0.2227], ["Si", 0.6667, 0.8333, 0.2227], ["Si", 0.5, 1.0, 0.2227], ["Si", 0.6667, 0.3333, 0.2227], ["Si", 0.8333, 0.6667, 0.2227], ["Si", 0.8333, 0.1667, 0.2227], ["C", 0.1667, 0.6667, 0.2367], ["C", 0.3333, 0.0, 0.2367], ["C", 0.1667, 0.1667, 0.2367], ["C", 0.3333, 0.5, 0.2367], ["C", 0.5, 0.8333, 0.2367], ["C", 0.5, 0.3333, 0.2367], ["C", 0.6667, 0.6667, 0.2367], ["C", 0.8333, 0.0, 0.2367], ["C", 0.6667, 0.1667, 0.2367], ["C", 0.8333, 0.5, 0.2367], ["C", 0.0, 0.8333, 0.2367], ["C", 0.0, 0.3333, 0.2367], ["H", 0.1667, 0.6667, 0.2604], ["H", 0.3333, 0.0, 0.2604], ["H", 0.1667, 0.1667, 0.2604], ["H", 0.3333, 0.5, 0.2604], ["H", 0.5, 0.8333, 0.2604], ["H", 0.5, 0.3333, 0.2604], ["H", 0.6667, 0.6667, 0.2604], ["H", 0.8333, 0.0, 0.2604], ["H", 0.6667, 0.1667, 0.2604], ["H", 0.8333, 0.5, 0.2604], ["H", 0.0, 0.8333, 0.2604], ["H", 0.0, 0.3333, 0.2604], ["N", 0.1688, 0.8594, 0.6457], ["Si", 0.5669, 0.5196, 0.7066], ["O", 0.2054, 0.1389, 0.8933], ["N", 0.7323, 0.1955, 0.7782], ["O", 0.8692, 0.1708, 0.9656], ["O", 0.0685, 0.1532, 0.8387], ["Si", 0.1607, 0.192, 0.6564], ["O", 0.0493, 0.5226, 0.8544], ["N", 0.8586, 0.5165, 0.9087], ["N", 0.9824, 0.9919, 0.9592], ["Si", 0.6944, 0.1314, 0.8611], ["N", 0.5396, 0.3341, 0.9115], ["Si", 0.0579, 0.8384, 0.8186], ["O", 0.1718, 0.8916, 0.7452], ["O", 0.2663, 0.722, 0.7548], ["Si", 0.7253, 0.3011, 0.8065], ["Si", 0.5068, 0.6646, 0.6571], ["O", 0.8044, 0.1282, 0.6443], ["Si", 0.3273, 0.4676, 0.9519], ["Si", 0.0442, 0.5451, 0.8192], ["Si", 0.1764, 0.5375, 0.8761], ["O", 0.3554, 0.2161, 0.8289], ["O", 0.6176, 0.749, 0.8339], ["O", 0.3568, 0.653, 0.6434], ["O", 0.1266, 0.5435, 0.9099], ["O", 0.0087, 0.4966, 0.6426], ["O", 0.5145, 0.5334, 0.6398], ["N", 0.2024, 0.3992, 0.7363], ["O", 0.0597, 0.9197, 0.6919], ["Si", 0.4335, 0.2577, 0.7958], ["O", 0.8604, 0.9413, 0.8571], ["N", 0.1756, 0.8694, 0.9609], ["N", 0.3162, 0.1992, 0.6431], ["N", 0.3233, 0.9526, 0.9042], ["O", 0.1772, 0.3416, 0.9668], ["O", 0.3442, 0.3299, 0.7819], ["Si", 0.5944, 0.9115, 0.9406], ["Si", 0.1817, 0.0963, 0.8299], ["Si", 0.4678, 0.2455, 0.6644], ["O", 0.7902, 0.9607, 0.6941], ["N", 0.3694, 0.1576, 0.9593], ["O", 0.2809, 0.8156, 0.6974], ["Si", 0.3092, 0.3393, 0.7469], ["N", 0.4925, 0.9776, 0.9591], ["Si", 0.8743, 0.6776, 0.896], ["O", 0.0213, 0.1996, 0.9155], ["O", 0.7118, 0.9833, 0.7525], ["O", 0.027, 0.0155, 0.6413], ["Si", 0.6948, 0.357, 0.9034], ["Si", 0.5588, 0.8608, 0.8266], ["O", 0.4872, 0.8235, 0.9137], ["Si", 0.2546, 0.7021, 0.7908], ["Si", 0.2247, 0.0329, 0.7658], ["Si", 0.7086, 0.9927, 0.6676], ["O", 0.3404, 0.622, 0.9632], ["N", 0.1444, 0.9429, 0.8512], ["Si", 0.0136, 0.8527, 0.948], ["N", 0.5488, 0.954, 0.859], ["B", 0.9761, 0.4573, 0.6716], ["O", 0.9549, 0.9951, 0.736], ["N", 0.0184, 0.8347, 0.9095], ["Si", 0.6652, 0.2749, 0.7549], ["Si", 0.3456, 0.9921, 0.9441], ["O", 0.6574, 0.3505, 0.9647], ["Si", 0.1761, 0.9698, 0.8884], ["Si", 0.0978, 0.0593, 0.715], ["Si", 0.7741, 0.7724, 0.846], ["Si", 0.4138, 0.8629, 0.8865], ["Si", 0.8541, 0.5355, 0.7141], ["N", 0.6121, 0.3411, 0.7867], ["O", 0.3863, 0.0997, 0.7796], ["N", 0.1165, 0.7233, 0.8078], ["O", 0.022, 0.6496, 0.721], ["O", 0.521, 0.6318, 0.6913], ["O", 0.6062, 0.2889, 0.6421], ["O", 0.6819, 0.9814, 0.805], ["N", 0.418, 0.0913, 0.684], ["O", 0.0646, 0.4262, 0.6871], ["O", 0.8739, 0.7286, 0.6442], ["B", 0.9277, 0.0825, 0.8491], ["O", 0.8805, 0.4433, 0.81], ["O", 0.5162, 0.3802, 0.6854], ["O", 0.7927, 0.4201, 0.7402], ["O", 0.3073, 0.4083, 0.9186], ["O", 0.8759, 0.7027, 0.9623], ["O", 0.7436, 0.5991, 0.7098], ["O", 0.4105, 0.7882, 0.8071], ["O", 0.1703, 0.5307, 0.8013], ["O", 0.1425, 0.3125, 0.6389], ["O", 0.6404, 0.8269, 0.9644], ["O", 0.6139, 0.0398, 0.6889], ["Si", 0.3236, 0.9217, 0.668], ["O", 0.9091, 0.2109, 0.722], ["Si", 0.8339, 0.0376, 0.727], ["Si", 0.188, 0.7659, 0.7291], ["N", 0.239, 0.151, 0.7384], ["O", 0.311, 0.7027, 0.8709], ["O", 0.753, 0.0038, 0.9238], ["O", 0.5729, 0.1702, 0.7277], ["N", 0.1114, 0.1908, 0.6908], ["Si", 0.079, 0.3202, 0.7112], ["B", 0.5392, 0.1008, 0.7013], ["B", 0.7086, 0.0522, 0.7784], ["O", 0.8813, 0.7593, 0.821], ["O", 0.8552, 0.1581, 0.8531], ["O", 0.1834, 0.3886, 0.8731], ["O", 0.481, 0.4505, 0.7364], ["N", 0.4755, 0.4598, 0.9635], ["N", 0.9896, 0.4861, 0.9633], ["Si", 0.5084, 0.3285, 0.9475], ["O", 0.6596, 0.2256, 0.8376], ["N", 0.7544, 0.6564, 0.8727], ["Si", 0.18, 0.2781, 0.8995], ["O", 0.4413, 0.941, 0.6414], ["Si", 0.0211, 0.8645, 0.6584], ["Si", 0.9932, 0.5173, 0.9297], ["Si", 0.9115, 0.0891, 0.9405], ["N", 0.643, 0.836, 0.6458], ["N", 0.1224, 0.9942, 0.7975], ["O", 0.7156, 0.2257, 0.8917], ["O", 0.8589, 0.4612, 0.6829]]}, "definitions": "The barrier for holes is the channel's valence edge less the insulator's, and that for electrons is the insulator's conduction edge less the channel's. By our own rule, the glass's valence edge passes over one filled level for every 20 anions, which in oxides usually puts it 0.2 to 0.7 eV under the highest, and with nitrogen can put it further. Its conduction edge passes over up to as many empty levels that are spread over fewer than ten atoms.", "run_times": ["r²SCAN and HSE06 on the channel's crystal (8 atoms): 8 s on 16 vCPUs (Intel Xeon).", "melt, quench and vibrations of the glass with PET-MAD, 6 runs (121 atoms): 959 to 3,407 s each on 4 vCPUs (AMD EPYC, Intel Xeon).", "r²SCAN relaxation of the glass in the DFT code, 6 runs (121 atoms): 164 to 285 s each on 16 vCPUs (AMD EPYC, Intel Xeon).", "levels of the glass in the DFT code, once with HSE06 and twice with dielectric-dependent PBE0, 6 runs (121 atoms): 162 to 346 s each on 16 vCPUs (AMD EPYC, Intel Xeon).", "melt and quench of the insulator on the channel with PET-MAD, 10 runs (289 atoms): 600 to 1,843 s each on 16 vCPUs (Intel Xeon).", "r²SCAN relaxation of the stack in the DFT code, 10 runs (385 atoms): 162 to 666 s each on 16 vCPUs (AMD EPYC, Intel Xeon)."]}